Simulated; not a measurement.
{"formula": "FeSn(BO3)2", "space_group": "P-1", "property": "altermagnetism and spin splitting", "method": {"name": "r²SCAN+U (U = 2.5 eV on Fe)", "program": "dft", "known_error": "Its classing of a given order agreed with a second analysis for all 137 antiferromagnets in our tests, so it is as sure as the calculated order and structure."}, "notes": ["In the calculated order, spins are parallel out to 4.73 Å, and opposed in all of the Fe–Fe pairs at 4.75 Å and in 2/3 at 5.75 Å. The real crystal's pattern can be another.", "The values leave out spin–orbit coupling.", "The remaining notes are on the crystal's structure and ground state.", "The crystal's structure is within 0.1 Å of space group R-3.", "In our tests on oxides, the gap in r²SCAN with a U missed measured ones by 0.5 eV on average, and was about as often too wide as too narrow.", "r²SCAN+U can choose the wrong magnetic order, or give one to a crystal that really has none.", "With a U, an order of the d orbitals can distort a crystal far more than it really does."], "values": {"is_altermagnet": false, "largest_spin_moment_within_a_sphere_μB": 3.52}, "structure": {"cell": {"a": 4.731, "b": 4.749, "c": 5.739, "alpha": 90.47, "beta": 113.99, "gamma": 119.7}, "sites": [["Fe", "1a", 0, 0, 0], ["Sn", "1g", 0, 0.5, 0.5], ["B", "2i", 0.4921, 0.2462, 0.7396], ["O", "2i", 0.2072, 0.9544, 0.742], ["O", "2i", 0.2133, 0.7464, 0.2599], ["O", "2i", 0.4835, 0.5314, 0.7401]], "relaxed_in": "r²SCAN+U (U = 2.5 eV on Fe)", "starting_structure": "a calculated one, made by putting other elements into a structure from the Materials Project or the Crystallography Open Database and relaxing it with the learned potential PET-OMat"}, "ground_state": {"method": "r²SCAN+U", "program": "dft", "energy_above_hull_meV_per_atom": 0, "magnetic_order": "antiferromagnetic"}, "notes_on_the_results": {"notes": ["It isn't an altermagnet, since a translation takes one spin's atoms to the other's, which makes the two spins' bands the same at every k-point. None of the orders that were searched is one.", "The remaining notes are on the crystal's structure and ground state.", "The crystal's relaxation began in space group R-3 with 10 atoms in the primitive cell, and didn't keep that symmetry."]}}